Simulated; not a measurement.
{"formula": "Na5SiP3", "space_group": "P2_1/c", "property": "effective masses", "method": {"name": "r²SCAN without spin–orbit coupling or phonons, as the bare bands' conductivity masses, averaged over each edge's carriers at 300 K", "program": "The DFT code and BoltzTraP2 26.3.1", "known_error": "In our tests against HSE06 with spin–orbit coupling, r²SCAN's mean masses were 8% off for the electrons of 12 semiconductors and 13% off for the holes of nine, which were mostly too light."}, "notes": ["A carrier's mass is the harmonic mean over directions.", "The distance to the next band is the least at one k-point, among the states within 0.1 eV of the edge.", "Coordinates of k are in the reciprocal axes of the conventional cell.", "The remaining notes are on the crystal's structure and ground state.", "The gap in r²SCAN is typically 20 to 30% too narrow, by our tests."], "structure": {"cell": {"a": 7.892, "b": 7.275, "c": 15.196, "beta": 120.67}, "sites": [["Na", "4e", 0.0541, 0.0076, 0.2427], ["Na", "4e", 0.2434, 0.5268, 0.5811], ["Na", "4e", 0.3369, 0.6556, 0.2583], ["Na", "4e", 0.3411, 0.1633, 0.9187], ["Na", "4e", 0.4131, 0.0156, 0.5881], ["Si", "4e", 0.0109, 0.1385, 0.5834], ["P", "4e", 0.019, 0.181, 0.4348], ["P", "4e", 0.2596, 0.7422, 0.4207], ["P", "4e", 0.2972, 0.2291, 0.7212]], "relaxed_in": "r²SCAN", "starting_structure": "a calculated one from the Materials Project"}, "values": {"electron_mass_mₑ": 0.9, "electron_masses_by_direction_mₑ": {"along b": 0.61, "normal to the ab plane": 0.81, "along a": 2.1}, "electron_density_of_states_mass_mₑ": 2.2, "effective_density_of_conduction_states_at_300_K_per_cm3": 8e+19, "conduction_bottom_at": "near k = (0.3, 0.4, −0.2)", "distance_to_the_next_conduction_band_eV": 0.0, "hole_mass_mₑ": 2.2, "hole_masses_by_direction_mₑ": {"at 7° from the normal to the ab plane": 1.2, "along b": 3.5, "at 7° from a": 4.3}, "hole_density_of_states_mass_mₑ": 4.7, "effective_density_of_valence_states_at_300_K_per_cm3": 2.6e+20, "valence_top_at": "near k = (0.28, 0, −0.32)", "distance_to_the_next_valence_band_eV": 0.0}, "ground_state": {"method": "r²SCAN", "program": "dft", "energy_above_hull_meV_per_atom": 0, "magnetic_order": "none"}, "run_times": {"this_property": ["r²SCAN single point with band energies, 7 runs (36 atoms, 18 k-points): from 9 s (bands at 2 k-points) to 76 s (bands at 320 k-points) on 16 vCPUs (AMD EPYC), summing to 5.6 min.", "BoltzTraP2, band interpolation and Boltzmann transport (36 atoms, 9 bands, 671 irreducible k-points): 13 s on 4 vCPUs (AMD EPYC).", "Together these used 91 vCPU-minutes."]}}